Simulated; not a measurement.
{"formula": "PdPt6Al", "space_group": "P4/mmm", "property": "plasma frequency and Fermi velocity", "method": {"name": "r²SCAN", "program": "The DFT code and BoltzTraP2 26.3.1", "known_error": "In our tests on 28 metals, its plasma frequencies missed the measured ones by 13% in the median and were mostly too high, most of all in the magnets Fe and FeSn, at 1.7 and 2.6 times the measured."}, "notes": ["BoltzTraP2 interpolated the bands from 2700 irreducible k-points. The sums over the Fermi surface are at 300 K, without spin–orbit coupling. The plasma frequency is Drude's, unscreened. All electrons are taken to have one mean free path λ, which isn't calculated. Correlations that make electrons heavier are left out."], "values": {"plasma_frequency_eV": 5.33, "rms_fermi_velocity_1e5_m_per_s": 4.15, "resistivity_times_mean_free_path_1e-16_ohm_m2": 7.78, "lowest_plasma_frequency_eV": 5.05, "highest_plasma_frequency_eV": 5.47, "resistivity_times_mean_free_path_along_best_axis_1e-16_ohm_m2": 7.57, "resistivity_times_mean_free_path_along_worst_axis_1e-16_ohm_m2": 8.24}, "structure": {"cell": {"a": 3.915, "c": 7.802}, "sites": [["Pd", "1a", 0, 0, 0], ["Pt", "1c", 0.5, 0.5, 0], ["Pt", "1d", 0.5, 0.5, 0.5], ["Pt", "4i", 0, 0.5, 0.2576], ["Al", "1b", 0, 0, 0.5]], "relaxed_in": "r²SCAN", "starting_structure": "a calculated one from the Alexandria database"}, "ground_state": {"method": "r²SCAN", "program": "dft", "energy_above_hull_meV_per_atom": 7, "magnetic_order": "none"}, "notes_on_the_results": {"notes": ["The plasma frequency is 5.47 eV in the ab plane and 5.05 along c, with a root mean square of 5.33. On their own k-mesh, these sums have 0.94 states per eV and atom at the Fermi level.", "The resistivity times λ is 7.57 × 10⁻¹⁶ Ω m² in the ab plane and 8.24 along c, with a harmonic mean of 7.78."]}, "run_times": {"this_property": ["r²SCAN single point with band energies, 2 runs (8 atoms, 384 k-points): 14 s (bands at 72 k-points) and 14 s (bands at 168 k-points) on 4 vCPUs (AMD EPYC).", "r²SCAN single point with band energies, 9 runs (8 atoms, 384 k-points): from 10 s to 15 s (both of those: bands at 900 k-points) on 16 vCPUs (AMD EPYC), summing to 1.9 min.", "BoltzTraP2, band interpolation and Boltzmann transport, 5 runs (8 atoms, 7 bands): from 5 s (72 irreducible k-points) to 64 s (2,700 irreducible k-points) on 4 vCPUs (AMD EPYC), summing to 98 s.", "Together these used 39 vCPU-minutes."]}}